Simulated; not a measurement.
{"material": "amorphous Si₀.₆Mg₀.₄O₁.₆ on Si", "family": "amorphous insulators on silicon, germanium and other cubic channels", "design": {"channel": "Si", "host": "Si", "guest": "Mg", "share": 0.4, "nitrogen": 0}, "what": "one periodic stack of amorphous Si₀.₆Mg₀.₄O₁.₆ and Si(001), with two interfaces", "formula": "Mg20O96Si118", "method": "A stack is periodic, with two abrupt interfaces on Si(001), and has no native oxide, interlayer, hydrogen or fixed charge. The insulator has just enough extra anions to take the electrons of the faces' cut bonds. The insulator was melted and quenched between the faces by the learned potential PET-MAD, with every mass set to 25 u, under restraints that keep the channel whole, its back bonds free of anions, the anions apart and the film unpolarised. Then r²SCAN relaxed it for up to about eight steps at one k-point, with the channel's inner planes held, and lined up the two sides by the potentials at their atoms. The insulator's edges are medians over 6 cells of the glass alone, which PET-MAD quenched and r²SCAN relaxed. They are from PBE0 with 1/ε∞ of exact exchange, in one snapshot of PET-MAD's zero-point and 300 K vibrations. The channel's edges are HSE06's at r²SCAN's lattice, with the valence edge raised as spin–orbit coupling raises r²SCAN's. The code is our DFT code, but for the channel's lattice and spin–orbit shift and the glass's ε∞, which are VASP's.", "check_against_measurements": {"summary": "This method failed its check, against internal photoemission from one group on 12 channels and photoemission from seven groups on silicon. Between channels, a change in the insulator's conduction edge over the channel's valence edge was 0.68 eV off (root mean square), where 0.5 was allowed and predicting no change gives 0.70. A change of insulator was 0.69 eV off for electrons, against 0.64, and 0.87 for holes, against 0.92. Without silica, both were about twice as far off as predicting no change. Against internal photoemission, the conduction edges of insulators other than silica lay 0.5 eV too low on silicon, on average, and 0.5 eV too high on germanium. Barriers for holes were 0.7 eV too high on average, and Al₂O₃'s and HfO₂'s on silicon 0.9 to 2.3 eV too high. Nine of the alloy channels weren't compared, SiGe among them. The channel's gap, which the barrier for electrons subtracts, is unchecked, as are the density, the permittivity and the bonds.", "properties": {}}, "caveats": ["The potential feels no long-range field, and it sets where the ions near the interface end up, and so the interface's dipole. Melting eight pairs again in r²SCAN moved their mean barriers by up to 0.7 eV, and the standard errors leave that out.", "A stack has a gap if r²SCAN gives it over 0.3 eV at its one k-point. The others are averaged in, and the mean is unsound if they are the majority.", "By our own rule, a cell is partly crystallised if its cations' strongest Bragg peak is over half a perfect crystal's. Glassy ones have 0.15 to 0.4 of it, and some lie between.", "The hybrid's gaps of these glasses can miss those of real films by about 2 eV either way. Silica's is 9.9 eV against a measured 8.9 (Afanas'ev and Stesmans, 2000)."], "against_photoemission": "This very pair wasn't compared. In the check's Si₀.₆Hf₀.₄O₂ on Si, the insulator's conduction edge over the channel's valence edge is 0.28 eV above one group's measured value, and the barrier for holes is 1.22 eV above one group's measured value. In the check's SiO₂ on Si, the insulator's conduction edge over the channel's valence edge is 0.11 eV below the median of 3 series of measurements (whose values span 0.2 eV), and the barrier for holes is 1.13 eV above the median of 5 series of measurements (whose values span 0.5 eV). This design may miss by another amount.", "this_stack": {"electron_barrier_ev": 1.561, "hole_barrier_ev": 5.326, "r2scan_gap_at_one_k_point_ev": 0.404}, "mean_of_all_stacks": {"electron_barrier_ev": 2.216, "hole_barrier_ev": 4.671, "percent_with_a_gap": 100.0}, "partly_crystallised": false, "strongest_bragg_peak_of_the_cations": 0.209, "mean_atom_of_the_channel_faces": {"bonds_to_insulator_anions": 2.0, "bonds_to_insulator_cations": 0.0, "bonds_along_the_face": 0.0, "share_with_under_four_bonds": 0.062}, "largest_force_left_ev_angstrom": 0.054, "quench_ps": 13.8, "structure_from_learned_potential": {"lattice_angstrom": [[10.88, 0.0, 0.0], [0.0, 10.88, 0.0], [0.0, 0.0, 32.464]], "sites_fractional": [["Si", 0.0183, 0.024, 0.4142], ["Si", 0.2206, 0.2236, 0.4061], ["Si", 0.0306, 0.5418, 0.416], ["Si", 0.2376, 0.7553, 0.4155], ["Si", 0.5259, 0.034, 0.4211], ["Si", 0.737, 0.2431, 0.4209], ["Si", 0.5129, 0.5363, 0.4225], ["Si", 0.7344, 0.7289, 0.4205], ["Si", 0.1242, 0.3869, 0.3755], ["Si", 0.3844, 0.1263, 0.3752], ["Si", 0.1246, 0.8842, 0.3731], ["Si", 0.38, 0.6387, 0.3769], ["Si", 0.6227, 0.3861, 0.3816], ["Si", 0.8735, 0.1354, 0.3768], ["Si", 0.629, 0.8809, 0.3811], ["Si", 0.8731, 0.6282, 0.3763], ["Si", 0.0005, 0.2545, 0.3347], ["Si", 0.2543, 0.0038, 0.3336], ["Si", 0.9989, 0.7531, 0.3343], ["Si", 0.2588, 0.5063, 0.3352], ["Si", 0.5053, 0.2597, 0.3359], ["Si", 0.7523, 0.0019, 0.3363], ["Si", 0.5064, 0.7586, 0.3357], ["Si", 0.7498, 0.499, 0.3359], ["Si", 0.125, 0.125, 0.2932], ["Si", 0.375, 0.375, 0.2932], ["Si", 0.125, 0.625, 0.2932], ["Si", 0.375, 0.875, 0.2932], ["Si", 0.625, 0.125, 0.2932], ["Si", 0.875, 0.375, 0.2932], ["Si", 0.625, 0.625, 0.2932], ["Si", 0.875, 0.875, 0.2932], ["Si", 0.0, 0.0, 0.2513], ["Si", 0.25, 0.25, 0.2513], ["Si", 0.0, 0.5, 0.2513], ["Si", 0.25, 0.75, 0.2513], ["Si", 0.5, 0.0, 0.2513], ["Si", 0.75, 0.25, 0.2513], ["Si", 0.5, 0.5, 0.2513], ["Si", 0.75, 0.75, 0.2513], ["Si", 0.125, 0.375, 0.2095], ["Si", 0.375, 0.125, 0.2095], ["Si", 0.125, 0.875, 0.2095], ["Si", 0.375, 0.625, 0.2095], ["Si", 0.625, 0.375, 0.2095], ["Si", 0.875, 0.125, 0.2095], ["Si", 0.625, 0.875, 0.2095], ["Si", 0.875, 0.625, 0.2095], ["Si", 0.0, 0.25, 0.1676], ["Si", 0.25, 0.0, 0.1676], ["Si", 0.0, 0.75, 0.1676], ["Si", 0.25, 0.5, 0.1676], ["Si", 0.5, 0.25, 0.1676], ["Si", 0.75, 0.0, 0.1676], ["Si", 0.5, 0.75, 0.1676], ["Si", 0.75, 0.5, 0.1676], ["Si", 0.125, 0.125, 0.1257], ["Si", 0.375, 0.375, 0.1257], ["Si", 0.125, 0.625, 0.1257], ["Si", 0.375, 0.875, 0.1257], ["Si", 0.625, 0.125, 0.1257], ["Si", 0.875, 0.375, 0.1257], ["Si", 0.625, 0.625, 0.1257], ["Si", 0.875, 0.875, 0.1257], ["Si", 0.9976, 0.9981, 0.0813], ["Si", 0.2542, 0.2445, 0.0821], ["Si", 0.0047, 0.4898, 0.0825], ["Si", 0.2524, 0.7444, 0.083], ["Si", 0.504, 0.995, 0.084], ["Si", 0.7529, 0.2469, 0.0832], ["Si", 0.5006, 0.495, 0.0836], ["Si", 0.7563, 0.745, 0.0818], ["Si", 0.1265, 0.3605, 0.0383], ["Si", 0.3789, 0.1144, 0.0404], ["Si", 0.1155, 0.8588, 0.0407], ["Si", 0.3814, 0.619, 0.0405], ["Si", 0.6213, 0.3646, 0.042], ["Si", 0.8665, 0.1193, 0.0382], ["Si", 0.6246, 0.8681, 0.0413], ["Si", 0.8752, 0.6055, 0.0395], ["Si", 0.995, 0.236, 0.9943], ["Si", 0.2771, 0.951, 0.0061], ["Si", 0.0215, 0.7017, 0.9968], ["Si", 0.2384, 0.51, 0.0004], ["Si", 0.5257, 0.219, 0.9983], ["Si", 0.7233, 0.0064, 0.9956], ["Si", 0.5147, 0.7343, 0.9964], ["Si", 0.7174, 0.5073, 0.9987], ["O", 0.8711, 0.0546, 0.861], ["O", 0.6236, 0.1483, 0.5295], ["O", 0.1851, 0.9951, 0.6781], ["O", 0.7658, 0.3907, 0.5377], ["O", 0.9451, 0.3336, 0.9596], ["O", 0.7516, 0.9726, 0.4974], ["Mg", 0.9719, 0.7449, 0.73], ["Mg", 0.2113, 0.8367, 0.7], ["Si", 0.8618, 0.1241, 0.7826], ["O", 0.1815, 0.9683, 0.8159], ["O", 0.004, 0.1738, 0.7931], ["O", 0.5263, 0.3429, 0.7541], ["O", 0.9471, 0.8555, 0.5263], ["Si", 0.452, 0.4749, 0.7707], ["O", 0.7386, 0.4461, 0.9521], ["O", 0.9598, 0.7224, 0.9515], ["O", 0.3827, 0.5325, 0.5453], ["Mg", 0.377, 0.8527, 0.9325], ["O", 0.6333, 0.8982, 0.8743], ["Mg", 0.2469, 0.3982, 0.7093], ["O", 0.0532, 0.6971, 0.8768], ["O", 0.8538, 0.3826, 0.726], ["Mg", 0.2997, 0.98, 0.8634], ["O", 0.3689, 0.7676, 0.6815], ["O", 0.2371, 0.9826, 0.9574], ["Si", 0.7401, 0.8866, 0.763], ["O", 0.4487, 0.7592, 0.5277], ["O", 0.7725, 0.4549, 0.7956], ["Si", 0.7755, 0.4222, 0.5886], ["O", 0.0965, 0.7053, 0.687], ["Si", 0.3837, 0.0562, 0.5935], ["O", 0.7398, 0.7894, 0.7997], ["O", 0.7698, 0.2029, 0.8126], ["O", 0.159, 0.0766, 0.89], ["O", 0.0181, 0.422, 0.7851], ["O", 0.4578, 0.0189, 0.83], ["Mg", 0.7142, 0.6201, 0.7899], ["O", 0.8282, 0.2025, 0.6611], ["Mg", 0.5252, 0.2875, 0.6415], ["O", 0.2488, 0.2269, 0.9464], ["Si", 0.3825, 0.679, 0.5606], ["O", 0.7205, 0.9992, 0.6727], ["Si", 0.8547, 0.3945, 0.9262], ["O", 0.0042, 0.5083, 0.4634], ["Mg", 0.4134, 0.6961, 0.7357], ["O", 0.8925, 0.3509, 0.6064], ["Si", 0.3706, 0.4425, 0.5054], ["O", 0.8608, 0.1679, 0.5314], ["O", 0.1853, 0.275, 0.7501], ["Si", 0.1954, 0.6922, 0.8619], ["Si", 0.2907, 0.4158, 0.8498], ["Mg", 0.5621, 0.2902, 0.5584], ["O", 0.9884, 0.7201, 0.5927], ["O", 0.4408, 0.4928, 0.4638], ["O", 0.9554, 0.9621, 0.4534], ["O", 0.4779, 0.2884, 0.9562], ["O", 0.8028, 0.2946, 0.4631], ["Si", 0.3486, 0.3317, 0.9373], ["O", 0.817, 0.7339, 0.8884], ["O", 0.1057, 0.2084, 0.6677], ["Mg", 0.933, 0.9068, 0.5823], ["Mg", 0.6819, 0.8062, 0.9256], ["O", 0.0161, 0.0379, 0.6144], ["O", 0.5219, 0.7588, 0.946], ["Mg", 0.7938, 0.8752, 0.8523], ["O", 0.4327, 0.0048, 0.9056], ["O", 0.6268, 0.6302, 0.4333], ["Mg", 0.7094, 0.3188, 0.7646], ["O", 0.6342, 0.1358, 0.875], ["O", 0.9231, 0.5789, 0.6557], ["Si", 0.1973, 0.8492, 0.7865], ["Si", 0.871, 0.8863, 0.4869], ["O", 0.8559, 0.9757, 0.781], ["Si", 0.7739, 0.1703, 0.865], ["Mg", 0.9563, 0.3312, 0.674], ["Si", 0.8568, 0.302, 0.5102], ["O", 0.3948, 0.3083, 0.6854], ["O", 0.7832, 0.5744, 0.5921], ["O", 0.7928, 0.8221, 0.7181], ["Mg", 0.4541, 0.984, 0.773], ["O", 0.4321, 0.3116, 0.5164], ["O", 0.4299, 0.9359, 0.6213], ["Si", 0.745, 0.0679, 0.5358], ["O", 0.2793, 0.8188, 0.4561], ["Mg", 0.2162, 0.1332, 0.7153], ["Si", 0.134, 0.0836, 0.641], ["Si", 0.1711, 0.1038, 0.9383], ["Si", 0.8704, 0.6626, 0.619], ["O", 0.8888, 0.6159, 0.7564], ["Si", 0.891, 0.4712, 0.7642], ["O", 0.1442, 0.5651, 0.62], ["O", 0.5933, 0.7942, 0.6631], ["O", 0.2238, 0.4282, 0.4927], ["O", 0.2331, 0.7181, 0.565], ["O", 0.3487, 0.5187, 0.738], ["Si", 0.5416, 0.0139, 0.8722], ["O", 0.4743, 0.1759, 0.5996], ["O", 0.4572, 0.0106, 0.4638], ["O", 0.5441, 0.5925, 0.7693], ["O", 0.2485, 0.0998, 0.6092], ["O", 0.1247, 0.1284, 0.4274], ["O", 0.9201, 0.5133, 0.9047], ["Si", 0.7252, 0.8518, 0.6725], ["O", 0.3755, 0.8447, 0.994], ["O", 0.3955, 0.4343, 0.8142], ["Mg", 0.8832, 0.1613, 0.6045], ["O", 0.1368, 0.6109, 0.9844], ["O", 0.7824, 0.0162, 0.5805], ["Si", 0.0808, 0.459, 0.5033], ["O", 0.1373, 0.6435, 0.419], ["O", 0.8213, 0.2895, 0.8905], ["O", 0.097, 0.8536, 0.7501], ["O", 0.0474, 0.1242, 0.9648], ["O", 0.0009, 0.3375, 0.5128], ["O", 0.8154, 0.7936, 0.6365], ["O", 0.0944, 0.4538, 0.6888], ["O", 0.3308, 0.8474, 0.7607], ["O", 0.7919, 0.1556, 0.7388], ["Si", 0.4729, 0.2376, 0.7205], ["O", 0.6408, 0.3741, 0.6048], ["Si", 0.9364, 0.6639, 0.9062], ["Mg", 0.4596, 0.133, 0.5071], ["O", 0.6318, 0.6257, 0.9923], ["O", 0.3752, 0.0233, 0.5447], ["Si", 0.4535, 0.8011, 0.642], ["O", 0.2792, 0.7959, 0.8834], ["O", 0.2388, 0.548, 0.8633], ["O", 0.1847, 0.3208, 0.8307], ["O", 0.8126, 0.772, 0.4602], ["O", 0.3579, 0.3491, 0.8876], ["O", 0.7653, 0.9333, 0.9559], ["Si", 0.114, 0.6409, 0.5782], ["Mg", 0.3709, 0.8891, 0.5006], ["O", 0.6273, 0.1192, 0.9824], ["O", 0.398, 0.1225, 0.7372], ["O", 0.441, 0.6938, 0.6071], ["O", 0.0706, 0.554, 0.5409], ["Mg", 0.0491, 0.059, 0.8458], ["O", 0.1918, 0.7213, 0.812], ["O", 0.6021, 0.2043, 0.694], ["Si", 0.0734, 0.5777, 0.6642], ["Si", 0.1013, 0.3018, 0.7896], ["Si", 0.7396, 0.1345, 0.6914], ["O", 0.6282, 0.1425, 0.4302], ["O", 0.3011, 0.4582, 0.9576], ["O", 0.616, 0.9523, 0.7516]]}, "structure_after_r2scan": {"lattice_angstrom": [[10.88, 0.0, 0.0], [0.0, 10.88, 0.0], [0.0, 0.0, 32.464]], "sites_fractional": [["Si", 0.0177, 0.0239, 0.4156], ["Si", 0.2163, 0.2203, 0.4042], ["Si", 0.0282, 0.542, 0.4169], ["Si", 0.2357, 0.7516, 0.4183], ["Si", 0.5257, 0.0334, 0.4212], ["Si", 0.7355, 0.2411, 0.4219], ["Si", 0.5145, 0.5382, 0.4233], ["Si", 0.7323, 0.7305, 0.4211], ["Si", 0.123, 0.3892, 0.3759], ["Si", 0.3848, 0.1258, 0.3751], ["Si", 0.1239, 0.8814, 0.3755], ["Si", 0.3783, 0.6386, 0.3785], ["Si", 0.6234, 0.3864, 0.3829], ["Si", 0.8723, 0.1339, 0.378], ["Si", 0.6278, 0.8808, 0.3814], ["Si", 0.8717, 0.6294, 0.3773], ["Si", 0.9996, 0.2527, 0.3351], ["Si", 0.251, 0.001, 0.3341], ["Si", 0.9989, 0.753, 0.3348], ["Si", 0.2593, 0.5066, 0.3353], ["Si", 0.5059, 0.2603, 0.336], ["Si", 0.7517, 0.0011, 0.3363], ["Si", 0.5046, 0.7573, 0.336], ["Si", 0.75, 0.4991, 0.3363], ["Si", 0.125, 0.125, 0.2932], ["Si", 0.375, 0.375, 0.2932], ["Si", 0.125, 0.625, 0.2932], ["Si", 0.375, 0.875, 0.2932], ["Si", 0.625, 0.125, 0.2932], ["Si", 0.875, 0.375, 0.2932], ["Si", 0.625, 0.625, 0.2932], ["Si", 0.875, 0.875, 0.2932], ["Si", 0.0, 0.0, 0.2513], ["Si", 0.25, 0.25, 0.2513], ["Si", 0.0, 0.5, 0.2513], ["Si", 0.25, 0.75, 0.2513], ["Si", 0.5, 0.0, 0.2513], ["Si", 0.75, 0.25, 0.2513], ["Si", 0.5, 0.5, 0.2513], ["Si", 0.75, 0.75, 0.2513], ["Si", 0.125, 0.375, 0.2095], ["Si", 0.375, 0.125, 0.2095], ["Si", 0.125, 0.875, 0.2095], ["Si", 0.375, 0.625, 0.2095], ["Si", 0.625, 0.375, 0.2095], ["Si", 0.875, 0.125, 0.2095], ["Si", 0.625, 0.875, 0.2095], ["Si", 0.875, 0.625, 0.2095], ["Si", 0.0, 0.25, 0.1676], ["Si", 0.25, 0.0, 0.1676], ["Si", 0.0, 0.75, 0.1676], ["Si", 0.25, 0.5, 0.1676], ["Si", 0.5, 0.25, 0.1676], ["Si", 0.75, 0.0, 0.1676], ["Si", 0.5, 0.75, 0.1676], ["Si", 0.75, 0.5, 0.1676], ["Si", 0.125, 0.125, 0.1257], ["Si", 0.375, 0.375, 0.1257], ["Si", 0.125, 0.625, 0.1257], ["Si", 0.375, 0.875, 0.1257], ["Si", 0.625, 0.125, 0.1257], ["Si", 0.875, 0.375, 0.1257], ["Si", 0.625, 0.625, 0.1257], ["Si", 0.875, 0.875, 0.1257], ["Si", 0.9971, 0.0001, 0.0819], ["Si", 0.2526, 0.2457, 0.0828], ["Si", 0.0038, 0.4909, 0.083], ["Si", 0.2508, 0.7463, 0.0835], ["Si", 0.5025, 0.9967, 0.0845], ["Si", 0.7521, 0.2479, 0.0839], ["Si", 0.4993, 0.4967, 0.0842], ["Si", 0.7549, 0.7466, 0.0827], ["Si", 0.1258, 0.3625, 0.0391], ["Si", 0.3766, 0.1173, 0.0412], ["Si", 0.114, 0.8622, 0.0411], ["Si", 0.3807, 0.6223, 0.0416], ["Si", 0.6199, 0.366, 0.0433], ["Si", 0.8666, 0.1224, 0.0392], ["Si", 0.6244, 0.8708, 0.0426], ["Si", 0.8738, 0.6082, 0.0408], ["Si", 0.9945, 0.2394, 0.9959], ["Si", 0.2767, 0.9537, 0.0073], ["Si", 0.0207, 0.7042, 0.9993], ["Si", 0.2381, 0.5124, 0.0026], ["Si", 0.5231, 0.2222, 1.0], ["Si", 0.723, 0.0107, 0.9983], ["Si", 0.5146, 0.7379, 0.9985], ["Si", 0.7161, 0.5097, 0.0011], ["O", 0.8708, 0.0629, 0.8613], ["O", 0.6186, 0.1514, 0.5314], ["O", 0.1776, 0.0018, 0.679], ["O", 0.7675, 0.399, 0.538], ["O", 0.9446, 0.3347, 0.9603], ["O", 0.7523, 0.9803, 0.4982], ["Mg", 0.9707, 0.7498, 0.7279], ["Mg", 0.21, 0.8432, 0.6998], ["Si", 0.8605, 0.1314, 0.7825], ["O", 0.1787, 0.9732, 0.8168], ["O", 0.0026, 0.1823, 0.793], ["O", 0.5241, 0.3495, 0.7543], ["O", 0.9389, 0.8552, 0.5281], ["Si", 0.4501, 0.4811, 0.7712], ["O", 0.7386, 0.4496, 0.9545], ["O", 0.958, 0.7257, 0.954], ["O", 0.3808, 0.5325, 0.5465], ["Mg", 0.3792, 0.8566, 0.9335], ["O", 0.6345, 0.9054, 0.8746], ["Mg", 0.2445, 0.4078, 0.7087], ["O", 0.0548, 0.703, 0.8797], ["O", 0.8552, 0.3848, 0.725], ["Mg", 0.2985, 0.9843, 0.8643], ["O", 0.3691, 0.7749, 0.6828], ["O", 0.2385, 0.9865, 0.9584], ["Si", 0.7409, 0.8917, 0.7633], ["O", 0.4524, 0.7627, 0.5315], ["O", 0.7736, 0.4601, 0.794], ["Si", 0.7713, 0.4291, 0.5884], ["O", 0.099, 0.7095, 0.6863], ["Si", 0.3828, 0.0568, 0.5932], ["O", 0.7454, 0.7936, 0.7998], ["O", 0.7695, 0.2103, 0.8128], ["O", 0.157, 0.0808, 0.8914], ["O", 0.0185, 0.4301, 0.7843], ["O", 0.4559, 0.0246, 0.8306], ["Mg", 0.7158, 0.6252, 0.7887], ["O", 0.8311, 0.2017, 0.6615], ["Mg", 0.5212, 0.2944, 0.6413], ["O", 0.2465, 0.2317, 0.9478], ["Si", 0.3808, 0.6787, 0.5618], ["O", 0.7111, 0.0042, 0.6741], ["Si", 0.8537, 0.3996, 0.9277], ["O", 0.9949, 0.5002, 0.4637], ["Mg", 0.4119, 0.7027, 0.7367], ["O", 0.8863, 0.3597, 0.6086], ["Si", 0.3673, 0.4451, 0.5055], ["O", 0.8545, 0.1752, 0.5367], ["O", 0.1851, 0.2816, 0.7495], ["Si", 0.1944, 0.6976, 0.8625], ["Si", 0.2893, 0.4212, 0.85], ["Mg", 0.5537, 0.2926, 0.5587], ["O", 0.9873, 0.7238, 0.5934], ["O", 0.4409, 0.4963, 0.4652], ["O", 0.9616, 0.9682, 0.4573], ["O", 0.4754, 0.2915, 0.9577], ["O", 0.8011, 0.2884, 0.4653], ["Si", 0.3467, 0.336, 0.9384], ["O", 0.8183, 0.7414, 0.8901], ["O", 0.1071, 0.2159, 0.6656], ["Mg", 0.9266, 0.9114, 0.583], ["Mg", 0.6827, 0.8161, 0.9267], ["O", 0.0101, 0.0424, 0.6151], ["O", 0.5248, 0.7633, 0.948], ["Mg", 0.7944, 0.8796, 0.8527], ["O", 0.4341, 0.0088, 0.9063], ["O", 0.6261, 0.6328, 0.4368], ["Mg", 0.7093, 0.3254, 0.7633], ["O", 0.6329, 0.143, 0.8751], ["O", 0.919, 0.5891, 0.6571], ["Si", 0.1935, 0.8549, 0.7868], ["Si", 0.8697, 0.8905, 0.4875], ["O", 0.8552, 0.9831, 0.7812], ["Si", 0.7728, 0.1783, 0.8651], ["Mg", 0.9554, 0.3362, 0.6718], ["Si", 0.8559, 0.3046, 0.5115], ["O", 0.3918, 0.3148, 0.6858], ["O", 0.7769, 0.5812, 0.5937], ["O", 0.7914, 0.829, 0.7178], ["Mg", 0.4513, 0.99, 0.7734], ["O", 0.4253, 0.3124, 0.5168], ["O", 0.4294, 0.9375, 0.6219], ["Si", 0.74, 0.0711, 0.5373], ["O", 0.2777, 0.811, 0.4599], ["Mg", 0.2191, 0.1441, 0.7129], ["Si", 0.1304, 0.0874, 0.6403], ["Si", 0.1705, 0.1075, 0.9398], ["Si", 0.8677, 0.669, 0.619], ["O", 0.888, 0.6212, 0.7547], ["Si", 0.8916, 0.4765, 0.7623], ["O", 0.138, 0.5646, 0.6191], ["O", 0.5924, 0.795, 0.6634], ["O", 0.2203, 0.4323, 0.4938], ["O", 0.2315, 0.7189, 0.566], ["O", 0.3462, 0.5253, 0.7389], ["Si", 0.5413, 0.0202, 0.8722], ["O", 0.4692, 0.1784, 0.6015], ["O", 0.4571, 0.0074, 0.4641], ["O", 0.5428, 0.5982, 0.7704], ["O", 0.2457, 0.0941, 0.6088], ["O", 0.125, 0.129, 0.4289], ["O", 0.919, 0.5195, 0.9071], ["Si", 0.7225, 0.8576, 0.6721], ["O", 0.3755, 0.8479, 0.9954], ["O", 0.3954, 0.4399, 0.8149], ["Mg", 0.8787, 0.1672, 0.6033], ["O", 0.1363, 0.6139, 0.9874], ["O", 0.7745, 0.0175, 0.5821], ["Si", 0.0764, 0.4593, 0.5032], ["O", 0.1352, 0.6408, 0.4257], ["O", 0.8182, 0.2976, 0.8913], ["O", 0.0943, 0.857, 0.7503], ["O", 0.0489, 0.1255, 0.9677], ["O", 0.0007, 0.3369, 0.5159], ["O", 0.8153, 0.8016, 0.6366], ["O", 0.0899, 0.4604, 0.6892], ["O", 0.3284, 0.8529, 0.7622], ["O", 0.7862, 0.1605, 0.7393], ["Si", 0.4719, 0.2447, 0.7204], ["O", 0.6366, 0.3789, 0.6043], ["Si", 0.9365, 0.6699, 0.9081], ["Mg", 0.4584, 0.1345, 0.5054], ["O", 0.6282, 0.6264, 0.9955], ["O", 0.3779, 0.0247, 0.5448], ["Si", 0.452, 0.8028, 0.6424], ["O", 0.2806, 0.7997, 0.8841], ["O", 0.2382, 0.5535, 0.8639], ["O", 0.1828, 0.3275, 0.8303], ["O", 0.8106, 0.7784, 0.4605], ["O", 0.3535, 0.3549, 0.8887], ["O", 0.7661, 0.9394, 0.9583], ["Si", 0.1101, 0.6427, 0.5773], ["Mg", 0.3759, 0.887, 0.5008], ["O", 0.6251, 0.1219, 0.9853], ["O", 0.3985, 0.1292, 0.7374], ["O", 0.4348, 0.6912, 0.6094], ["O", 0.0643, 0.5574, 0.5403], ["Mg", 0.0492, 0.0673, 0.8463], ["O", 0.1864, 0.7281, 0.8131], ["O", 0.602, 0.214, 0.6941], ["Si", 0.0702, 0.5827, 0.6635], ["Si", 0.1007, 0.3092, 0.7887], ["Si", 0.7376, 0.1399, 0.6913], ["O", 0.6253, 0.143, 0.4335], ["O", 0.3013, 0.462, 0.9597], ["O", 0.6138, 0.9537, 0.754]]}, "definitions": "The barrier for holes is the channel's valence edge less the insulator's, and that for electrons is the insulator's conduction edge less the channel's. By our own rule, the glass's valence edge passes over one filled level for every 20 anions, which in oxides usually puts it 0.2 to 0.7 eV under the highest, and with nitrogen can put it further. Its conduction edge passes over up to as many empty levels that are spread over fewer than ten atoms.", "run_times": ["r²SCAN and HSE06 on the channel's crystal in our DFT code (8 atoms): 26 s on 16 vCPUs (Intel Xeon).", "melt, quench and vibrations of the glass with PET-MAD, 6 runs (117 atoms): 1,470 to 2,475 s each on 4 vCPUs (AMD EPYC, Intel Xeon).", "r²SCAN relaxation of the glass in our DFT code, 6 runs (117 atoms): 83 to 596 s each on 16 vCPUs (AMD EPYC, Intel Xeon).", "levels of the glass in our DFT code, once with HSE06 and twice with dielectric-dependent PBE0, 6 runs (117 atoms): 192 to 571 s each on 16 vCPUs (AMD EPYC, Intel Xeon).", "melt and quench of the insulator on the channel with PET-MAD, 10 runs (234 atoms): 640 to 1,475 s each on 16 vCPUs (AMD EPYC, Intel Xeon).", "r²SCAN relaxation of the stack in our DFT code, 10 runs (234 atoms): 103 to 280 s each on 16 vCPUs (AMD EPYC, Intel Xeon)."]}